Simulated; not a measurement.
{"formula": "SrCu2Zn3", "space_group": "Cmcm", "property": "electric field gradients and quadrupole couplings", "method": {"name": "r²SCAN", "program": "dft", "known_error": "In our tests on 74 crystals, 83 quadrupole couplings of various elements lay typically 10% from the measured ones, and within 25% four times in five, though small ones can be far off."}, "notes": ["The gradients are for atoms at rest. Vzz is the tensor's principal value of largest size. A coupling is the size of eQVzz/h, for the isotope's tabulated quadrupole moment Q (Stone, IAEA, INDC(NDS)-0833, 2021). A site's number counts its element's sites in the structure's order."], "caution": "Some of these results are doubtful; see the notes after them.", "structure": {"cell": {"a": 10.133, "b": 8.153, "c": 5.121}, "sites": [["Sr", "4c", 0, 0.1688, 0.25], ["Cu", "8e", 0.2906, 0, 0], ["Zn", "4c", 0, 0.5685, 0.25], ["Zn", "8g", 0.1948, 0.77, 0.25]], "relaxed_in": "r²SCAN", "starting_structure": "a calculated one from the Alexandria database"}, "values": {"sites": {"Sr": {"Vzz_1e21_V_per_m2": -4.23, "asymmetry": 0.33, "isotope": "87Sr", "quadrupole_coupling_size_MHz": 31.2, "highest_NQR_line_MHz": 5.15}, "Cu": {"Vzz_1e21_V_per_m2": -2.76, "asymmetry": 0.49, "Vzz_axis": "towards a neighbouring Cu", "isotope": "63Cu", "quadrupole_coupling_size_MHz": 14.7, "highest_NQR_line_MHz": 7.63}, "Zn1": {"Vzz_1e21_V_per_m2": -4.5, "asymmetry": 0.39, "isotope": "67Zn", "quadrupole_coupling_size_MHz": 13.3, "highest_NQR_line_MHz": 3.87}, "Zn2": {"Vzz_1e21_V_per_m2": 5.16, "asymmetry": 0.94, "isotope": "67Zn", "quadrupole_coupling_size_MHz": 15.2, "highest_NQR_line_MHz": 4.07}}}, "ground_state": {"method": "r²SCAN", "program": "dft", "energy_above_hull_meV_per_atom": 0, "magnetic_order": "none"}, "notes_on_the_results": {"notes": ["By Löwdin's projections, Cu's d orbitals hold 9.80 electrons, and dxy + dx²−y² − (dxz + dyz)/2 − dz² is 0.00, with z along the axis of Vzz. These counts move charge from anions to cations, so they compare only between sites with like neighbours, and to about 0.03 electron. A positive imbalance makes Vzz more positive, but uneven p orbitals, which aren't counted, often outweigh it.", "At Sr, Zn1 and Zn2, a coarser mesh of k-points may change the gradient by up to a quarter, or by 0.04 × 10²¹ V/m² where it is small.", "Where the asymmetry is near 1, Vzz's sign and axis say little."]}, "run_times": {"this_property": ["r²SCAN single point with electric field gradients, 2 runs (12 atoms): 11 s (448 k-points) and 19 s (896 k-points) on 16 vCPUs (AMD EPYC).", "r²SCAN single point (12 atoms, 448 k-points): 16 s on 16 vCPUs (AMD EPYC).", "Together these used 12 vCPU-minutes."]}}